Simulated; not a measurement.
{"series": "HfO2 with n Y on cation sites and n P on cation sites, in a cell of 32 formula units, stress-free", "what_changes": "the number n", "about": "These values are gathered from the members' own records, and the series may have further members that aren't given here. A pair of members is compared in the methods that have both. The methods disagree on it if two put it in opposite orders, each by more than any stated margin, and it's otherwise too close to tell if one is within that margin. Signs are counted likewise. A percentage is null where the mean size is within the margin. Agreement between methods doesn't show that they're right.", "quantities": [{"quantity": "the monoclinic (P2₁/c) phase's energy over the polar phase's, in meV per formula unit", "methods_and_checks": ["DFT, from structures that the learned potential PET-MAD proposed. Each semilocal functional has its own relaxations, and any other method is a single point on those of r²SCAN+rVV10. The nearest checks against measurements follow, for r²SCAN+rVV10. The tetragonal phase's energy over the monoclinic's at 0 K, against the heats of that change in hot HfO2 and ZrO2: 28% too high on 2 values (mark 30%); the change is 98% off. This missed our marks. Whether the dopants with which one lab found a high remanent polarisation (Y, La, Sr, Ba, Nd, Sm and Er) favour polar over monoclinic HfO2, at 6.25%, more than those with a low one (Al, Ga, In, Mg, Co and Ni): 42 of 42 pairs go the right way. This met our marks. The order within either group wasn't tested. Which way HfO2's phases move with more Y, Sr, Ba, Mg or Ce, against experiment: 5 of 6 go the right way. This met our marks. The wrong one is Mg's."], "members": [{"member": "n = 0 (Hf32O64)", "r²SCAN+rVV10": -44.2, "r²SCAN": -61.7, "PBEsol": -60.8, "LDA": -49.6, "HSE06": -69.3, "RPA@r²SCAN": -45.1}, {"member": "n = 1 (Hf30YPO64)", "r²SCAN+rVV10": -36.4, "r²SCAN": -56.1, "PBEsol": -54.5, "LDA": -40.9, "HSE06": -68.5}, {"member": "n = 2 (Hf28Y2P2O64)", "r²SCAN+rVV10": -46.4, "r²SCAN": -60.1, "PBEsol": -59.9, "LDA": -51.4, "HSE06": -69.8}, {"member": "n = 3 (Hf26Y3P3O64)", "note": "No value, as the polar phase distorted past our own limits for counting it as that phase, or changed its variant."}], "agreement": {"margin": 2.0, "all methods": {"on_each_member's_sign": {"agree": 3, "disagree": 0}, "on_each_pair's_order": {"agree": 0, "disagree": 0, "too_close_to_tell": 3}}, "r²SCAN against r²SCAN+rVV10": {"on_each_member's_sign": {"agree": 3, "disagree": 0}, "on_each_pair's_order": {"agree": 2, "disagree": 0, "too_close_to_tell": 1}, "mean_difference": -17.0, "mean_absolute_difference_as_percent_of_the_mean_size": 40.1, "mean_absolute_difference_in_changes_between_members_as_percent_of_their_mean_size": 60.0}, "PBEsol against r²SCAN+rVV10": {"on_each_member's_sign": {"agree": 3, "disagree": 0}, "on_each_pair's_order": {"agree": 2, "disagree": 0, "too_close_to_tell": 1}, "mean_difference": -16.1, "mean_absolute_difference_as_percent_of_the_mean_size": 38.0, "mean_absolute_difference_in_changes_between_members_as_percent_of_their_mean_size": 46.0}, "LDA against r²SCAN+rVV10": {"on_each_member's_sign": {"agree": 3, "disagree": 0}, "on_each_pair's_order": {"agree": 2, "disagree": 0, "too_close_to_tell": 1}, "mean_difference": -4.97, "mean_absolute_difference_as_percent_of_the_mean_size": 11.7, "mean_absolute_difference_in_changes_between_members_as_percent_of_their_mean_size": 9.0}, "HSE06 against r²SCAN+rVV10": {"on_each_member's_sign": {"agree": 3, "disagree": 0}, "on_each_pair's_order": {"agree": 0, "disagree": 0, "too_close_to_tell": 3}, "mean_difference": -26.9, "mean_absolute_difference_as_percent_of_the_mean_size": 63.5, "mean_absolute_difference_in_changes_between_members_as_percent_of_their_mean_size": 87.0}}}, {"quantity": "the tetragonal (P4₂/nmc) phase's energy over the polar phase's, in meV per formula unit", "methods_and_checks": ["DFT, from structures that the learned potential PET-MAD proposed. Each semilocal functional has its own relaxations, and any other method is a single point on those of r²SCAN+rVV10. The nearest checks against measurements follow, for r²SCAN+rVV10. The tetragonal phase's energy over the monoclinic's at 0 K, against the heats of that change in hot HfO2 and ZrO2: 28% too high on 2 values (mark 30%); the change is 98% off. This missed our marks. Whether the dopants with which one lab found a high remanent polarisation (Y, La, Sr, Ba, Nd, Sm and Er) favour polar over monoclinic HfO2, at 6.25%, more than those with a low one (Al, Ga, In, Mg, Co and Ni): 42 of 42 pairs go the right way. This met our marks. The order within either group wasn't tested. Which way HfO2's phases move with more Y, Sr, Ba, Mg or Ce, against experiment: 5 of 6 go the right way. This met our marks. The wrong one is Mg's."], "members": [{"member": "n = 0 (Hf32O64)", "r²SCAN+rVV10": 81.3, "r²SCAN": 82.7, "PBEsol": 75.3, "LDA": 68.3, "HSE06": 77.2, "RPA@r²SCAN": 74.4}, {"member": "n = 1 (Hf30YPO64)", "note": "Its own record lists a doubt. Of the Hf and Zr that could have eight bonds in the tetragonal cell, fewer keep them in r²SCAN (47%) than in r²SCAN+rVV10 (73%). So that cell has distorted there, and part of the difference between the functionals is one of structure.", "r²SCAN+rVV10": -11.3, "PBEsol": -10.8, "LDA": -20.4, "HSE06": -12.7}, {"member": "n = 2 (Hf28Y2P2O64)", "note": "Its own record lists a doubt. The cell that is listed as tetragonal is so only on average. It has distorted with the cell's own period, and only 54% of the Hf and Zr that could have eight bonds keep them. An undistorted tetragonal phase would lie higher.", "r²SCAN+rVV10": -94.3, "r²SCAN": -86.3, "PBEsol": -86.6, "LDA": -98.2, "HSE06": -87.2}, {"member": "n = 3 (Hf26Y3P3O64)", "note": "No value, as the polar phase distorted past our own limits for counting it as that phase, or changed its variant."}]}, {"quantity": "the polar phase's gap, in eV", "methods_and_checks": ["DFT, from structures that the learned potential PET-MAD proposed. Each semilocal functional has its own relaxations, and any other method is a single point on those of r²SCAN+rVV10. The gap counts a defect's level. The nearest checks against measurements follow. The HSE06 gap, against a film of Hf0.5Zr0.5O2: 6% too high on 1 value (mark 10%). This met our marks."], "members": [{"member": "n = 0 (Hf32O64)", "r²SCAN+rVV10": 4.98, "r²SCAN": 4.98, "PBEsol": 4.38, "LDA": 4.37, "HSE06": 6.14, "G₀W₀@r²SCAN": 6.47}, {"member": "n = 1 (Hf30YPO64)", "r²SCAN+rVV10": 4.73, "r²SCAN": 4.76, "PBEsol": 4.15, "LDA": 4.1, "HSE06": 5.89}, {"member": "n = 2 (Hf28Y2P2O64)", "r²SCAN+rVV10": 4.73, "r²SCAN": 4.78, "PBEsol": 4.18, "LDA": 4.09, "HSE06": 5.9}, {"member": "n = 3 (Hf26Y3P3O64)", "note": "No value, as the polar phase distorted past our own limits for counting it as that phase, or changed its variant."}], "agreement": {"margin": 0.03, "all methods": {"on_each_member's_sign": {"agree": 3, "disagree": 0}, "on_each_pair's_order": {"agree": 2, "disagree": 0, "too_close_to_tell": 1}}, "r²SCAN against r²SCAN+rVV10": {"on_each_member's_sign": {"agree": 3, "disagree": 0}, "on_each_pair's_order": {"agree": 2, "disagree": 0, "too_close_to_tell": 1}, "mean_difference": 0.0267, "mean_absolute_difference_as_percent_of_the_mean_size": 0.6, "mean_absolute_difference_in_changes_between_members_as_percent_of_their_mean_size": 20.0}, "PBEsol against r²SCAN+rVV10": {"on_each_member's_sign": {"agree": 3, "disagree": 0}, "on_each_pair's_order": {"agree": 2, "disagree": 0, "too_close_to_tell": 1}, "mean_difference": -0.577, "mean_absolute_difference_as_percent_of_the_mean_size": 12.0, "mean_absolute_difference_in_changes_between_members_as_percent_of_their_mean_size": 20.0}, "LDA against r²SCAN+rVV10": {"on_each_member's_sign": {"agree": 3, "disagree": 0}, "on_each_pair's_order": {"agree": 2, "disagree": 0, "too_close_to_tell": 1}, "mean_difference": -0.627, "mean_absolute_difference_as_percent_of_the_mean_size": 13.0, "mean_absolute_difference_in_changes_between_members_as_percent_of_their_mean_size": 12.0}, "HSE06 against r²SCAN+rVV10": {"on_each_member's_sign": {"agree": 3, "disagree": 0}, "on_each_pair's_order": {"agree": 2, "disagree": 0, "too_close_to_tell": 1}, "mean_difference": 1.16, "mean_absolute_difference_as_percent_of_the_mean_size": 24.2, "mean_absolute_difference_in_changes_between_members_as_percent_of_their_mean_size": 4.0}}}, {"quantity": "the barrier to uniform reversal by the tetragonal structure, in meV per formula unit", "methods_and_checks": ["DFT, from structures that the learned potential PET-MAD proposed. Each semilocal functional has its own relaxations, and any other method is a single point on those of r²SCAN+rVV10. A barrier is its top over the starting state, so it leaves out the larger climb from any lower structure on the way. Barriers have no measured values. The nearest checks against measurements follow, for r²SCAN+rVV10. The steepest slope of a uniform reversal's energy against its polarisation, on the route where it's least, against the coercive fields along c of (111) HfO2 films with Ce, Y or Zr: 7.7 times as large on 5 values (mark 50%). This missed our marks. Films switch by nuclei and moving walls."], "members": [{"member": "n = 0 (Hf32O64)", "r²SCAN+rVV10": 85.6, "r²SCAN": 84.6, "PBEsol": 79.8, "LDA": 78.9, "HSE06": 80.2, "RPA@r²SCAN": 83.9}, {"member": "n = 1 (Hf30YPO64)", "note": "Its own record lists a doubt. In r²SCAN, the top of the route by the tetragonal structure didn't settle, so it has no value there. The free path reaches the same state as the route by the tetragonal structure over a lower top whose rows are also in step, so that band's barrier may be only an upper bound. The rest of the free path needn't be uniform, though.", "PBEsol": 26.7, "LDA": 29.0, "HSE06": 27.6}, {"member": "n = 2 (Hf28Y2P2O64)", "note": "Its own record lists a doubt. In r²SCAN+rVV10 the band by the tetragonal structure passes through a structure 45 meV per formula unit below both polar states. The barrier that is given counts from the start, and the climb out of that structure is larger.", "r²SCAN+rVV10": 37.9, "r²SCAN": 26.9, "PBEsol": 32.2, "LDA": 28.0, "HSE06": 49.3}, {"member": "n = 3 (Hf26Y3P3O64)", "note": "No value, as the polar phase distorted past our own limits for counting it as that phase, or changed its variant."}]}, {"quantity": "the barrier to uniform reversal across the cation planes, in meV per formula unit", "methods_and_checks": ["DFT, from structures that the learned potential PET-MAD proposed. Each semilocal functional has its own relaxations, and any other method is a single point on those of r²SCAN+rVV10. A barrier is its top over the starting state, so it leaves out the larger climb from any lower structure on the way. Barriers have no measured values. The nearest checks against measurements follow, for r²SCAN+rVV10. The steepest slope of a uniform reversal's energy against its polarisation, on the route where it's least, against the coercive fields along c of (111) HfO2 films with Ce, Y or Zr: 7.7 times as large on 5 values (mark 50%). This missed our marks. Films switch by nuclei and moving walls."], "members": [{"member": "n = 0 (Hf32O64)", "r²SCAN+rVV10": 167.7, "r²SCAN": 182.0, "PBEsol": 170.5, "LDA": 166.2, "HSE06": 200.1, "RPA@r²SCAN": 180.2}, {"member": "n = 1 (Hf30YPO64)", "r²SCAN+rVV10": 172.6, "r²SCAN": 184.5, "PBEsol": 171.4, "LDA": 168.1, "HSE06": 202.7}, {"member": "n = 2 (Hf28Y2P2O64)", "note": "Its own record lists a doubt. In LDA the band across the cation planes settled on another way than in r²SCAN+rVV10, so its top (158.8 meV per formula unit) isn't counted as this route's barrier.", "r²SCAN+rVV10": 201.2, "r²SCAN": 214.3, "PBEsol": 188.6, "HSE06": 223.2}, {"member": "n = 3 (Hf26Y3P3O64)", "note": "No value, as the polar phase distorted past our own limits for counting it as that phase, or changed its variant."}], "agreement": {"margin": 2.0, "all methods": {"on_each_member's_sign": {"agree": 3, "disagree": 0}, "on_each_pair's_order": {"agree": 2, "disagree": 0, "too_close_to_tell": 1}}, "r²SCAN against r²SCAN+rVV10": {"on_each_member's_sign": {"agree": 3, "disagree": 0}, "on_each_pair's_order": {"agree": 3, "disagree": 0}, "mean_difference": 13.1, "mean_absolute_difference_as_percent_of_the_mean_size": 7.3, "mean_absolute_difference_in_changes_between_members_as_percent_of_their_mean_size": 7.2}, "PBEsol against r²SCAN+rVV10": {"on_each_member's_sign": {"agree": 3, "disagree": 0}, "on_each_pair's_order": {"agree": 2, "disagree": 0, "too_close_to_tell": 1}, "mean_difference": -3.67, "mean_absolute_difference_as_percent_of_the_mean_size": 3.1, "mean_absolute_difference_in_changes_between_members_as_percent_of_their_mean_size": 46.0}, "HSE06 against r²SCAN+rVV10": {"on_each_member's_sign": {"agree": 3, "disagree": 0}, "on_each_pair's_order": {"agree": 3, "disagree": 0}, "mean_difference": 28.2, "mean_absolute_difference_as_percent_of_the_mean_size": 15.6, "mean_absolute_difference_in_changes_between_members_as_percent_of_their_mean_size": 31.0}, "LDA against r²SCAN+rVV10": {"on_each_member's_sign": {"agree": 2, "disagree": 0}, "on_each_pair's_order": {"agree": 0, "disagree": 0, "too_close_to_tell": 1}, "mean_difference": -3.0, "mean_absolute_difference_as_percent_of_the_mean_size": 1.8, "mean_absolute_difference_in_changes_between_members_as_percent_of_their_mean_size": 61.2}}}, {"quantity": "the barrier on the lowest free path found, in meV per formula unit", "methods_and_checks": ["DFT, from structures that the learned potential PET-MAD proposed. Each semilocal functional has its own relaxations, and any other method is a single point on those of r²SCAN+rVV10. A barrier is its top over the starting state, so it leaves out the larger climb from any lower structure on the way. On a free path the rows of atoms needn't reverse in step, so its barrier depends on the cell's size. The main method is r²SCAN+rVV10. The other methods have only the saddle that is highest in the main one. Barriers have no measured values. The nearest checks against measurements follow, for r²SCAN+rVV10. The steepest slope of a uniform reversal's energy against its polarisation, on the route where it's least, against the coercive fields along c of (111) HfO2 films with Ce, Y or Zr: 7.7 times as large on 5 values (mark 50%). This missed our marks. Films switch by nuclei and moving walls."], "members": [{"member": "n = 0 (Hf32O64)", "r²SCAN+rVV10": 60.9, "r²SCAN": 65.4, "PBEsol": 60.0, "LDA": 59.7}, {"member": "n = 1 (Hf30YPO64)", "note": "Its rows are in step at its top.", "r²SCAN+rVV10": 22.9, "r²SCAN": 24.3, "PBEsol": 17.3, "LDA": 13.4, "HSE06": 25.9}, {"member": "n = 2 (Hf28Y2P2O64)", "note": "Not every route had a reversed state to search towards. Its own record lists a doubt. In PET-MAD the free path passes through a structure 49 meV per formula unit below both polar states. The barrier that is given counts from the start, and the climb out of that structure is larger.", "r²SCAN+rVV10": 17.2, "r²SCAN": 19.8, "PBEsol": 13.3, "LDA": 10.2, "HSE06": 21.9}, {"member": "n = 3 (Hf26Y3P3O64)", "note": "No value, as the polar phase distorted past our own limits for counting it as that phase, or changed its variant."}]}, {"quantity": "the polarisation that reverses by the tetragonal structure, in μC/cm²", "methods_and_checks": ["DFT, from structures that the learned potential PET-MAD proposed. Each semilocal functional has its own relaxations, and any other method is a single point on those of r²SCAN+rVV10. The nearest checks against measurements follow, for r²SCAN+rVV10. The polarisation by the tetragonal route, against spontaneous ones inferred from Y-doped HfO2 films: 12% off on 3 values (mark 20%). This met our marks. That polarisation, against √3 times the remanent one of (111) HfO2 films with Ce, Y or Zr: 2.1 times as large on 5 values (mark 20%); the changes are 46% off; 2 of 2 go the right way. This missed our marks. A remanent value counts only the part of a film that is polar and switches."], "members": [{"member": "n = 0 (Hf32O64)", "r²SCAN+rVV10": 53.9, "r²SCAN": 52.2, "PBEsol": 54.4, "LDA": 56.9}, {"member": "n = 1 (Hf30YPO64)", "r²SCAN+rVV10": 46.8, "r²SCAN": 44.7, "PBEsol": 47.3, "LDA": 50.0}, {"member": "n = 2 (Hf28Y2P2O64)", "r²SCAN+rVV10": 39.6, "r²SCAN": 35.9, "PBEsol": 39.8, "LDA": 43.4}, {"member": "n = 3 (Hf26Y3P3O64)", "note": "No value, as the polar phase distorted past our own limits for counting it as that phase, or changed its variant."}], "agreement": {"margin": 0.3, "all methods": {"on_each_member's_sign": {"agree": 3, "disagree": 0}, "on_each_pair's_order": {"agree": 3, "disagree": 0}}, "r²SCAN against r²SCAN+rVV10": {"on_each_member's_sign": {"agree": 3, "disagree": 0}, "on_each_pair's_order": {"agree": 3, "disagree": 0}, "mean_difference": -2.5, "mean_absolute_difference_as_percent_of_the_mean_size": 5.3, "mean_absolute_difference_in_changes_between_members_as_percent_of_their_mean_size": 14.0}, "PBEsol against r²SCAN+rVV10": {"on_each_member's_sign": {"agree": 3, "disagree": 0}, "on_each_pair's_order": {"agree": 3, "disagree": 0}, "mean_difference": 0.4, "mean_absolute_difference_as_percent_of_the_mean_size": 0.9, "mean_absolute_difference_in_changes_between_members_as_percent_of_their_mean_size": 2.1}, "LDA against r²SCAN+rVV10": {"on_each_member's_sign": {"agree": 3, "disagree": 0}, "on_each_pair's_order": {"agree": 3, "disagree": 0}, "mean_difference": 3.33, "mean_absolute_difference_as_percent_of_the_mean_size": 7.1, "mean_absolute_difference_in_changes_between_members_as_percent_of_their_mean_size": 5.6}}}, {"quantity": "the polarisation that reverses across the cation planes, in μC/cm²", "methods_and_checks": ["DFT, from structures that the learned potential PET-MAD proposed. Each semilocal functional has its own relaxations, and any other method is a single point on those of r²SCAN+rVV10. The nearest checks against measurements follow, for r²SCAN+rVV10. The polarisation by the tetragonal route, against spontaneous ones inferred from Y-doped HfO2 films: 12% off on 3 values (mark 20%). This met our marks. That polarisation, against √3 times the remanent one of (111) HfO2 films with Ce, Y or Zr: 2.1 times as large on 5 values (mark 20%); the changes are 46% off; 2 of 2 go the right way. This missed our marks. A remanent value counts only the part of a film that is polar and switches."], "members": [{"member": "n = 0 (Hf32O64)", "r²SCAN+rVV10": 68.2, "r²SCAN": 69.3, "PBEsol": 67.7, "LDA": 67.4}, {"member": "n = 1 (Hf30YPO64)", "r²SCAN+rVV10": 74.3, "r²SCAN": 75.6, "PBEsol": 74.0, "LDA": 73.7}, {"member": "n = 2 (Hf28Y2P2O64)", "r²SCAN+rVV10": 82.0, "r²SCAN": 83.6, "PBEsol": 82.0, "LDA": 79.6}, {"member": "n = 3 (Hf26Y3P3O64)", "note": "No value, as the polar phase distorted past our own limits for counting it as that phase, or changed its variant."}], "agreement": {"margin": 0.3, "all methods": {"on_each_member's_sign": {"agree": 3, "disagree": 0}, "on_each_pair's_order": {"agree": 3, "disagree": 0}}, "r²SCAN against r²SCAN+rVV10": {"on_each_member's_sign": {"agree": 3, "disagree": 0}, "on_each_pair's_order": {"agree": 3, "disagree": 0}, "mean_difference": 1.33, "mean_absolute_difference_as_percent_of_the_mean_size": 1.8, "mean_absolute_difference_in_changes_between_members_as_percent_of_their_mean_size": 3.6}, "PBEsol against r²SCAN+rVV10": {"on_each_member's_sign": {"agree": 3, "disagree": 0}, "on_each_pair's_order": {"agree": 3, "disagree": 0}, "mean_difference": -0.267, "mean_absolute_difference_as_percent_of_the_mean_size": 0.4, "mean_absolute_difference_in_changes_between_members_as_percent_of_their_mean_size": 3.6}, "LDA against r²SCAN+rVV10": {"on_each_member's_sign": {"agree": 3, "disagree": 0}, "on_each_pair's_order": {"agree": 3, "disagree": 0}, "mean_difference": -1.27, "mean_absolute_difference_as_percent_of_the_mean_size": 1.7, "mean_absolute_difference_in_changes_between_members_as_percent_of_their_mean_size": 13.0}}}]}